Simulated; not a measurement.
{"formula": "KCeMnTe3", "space_group": "Cmcm", "property": "refractive index and optical absorption", "method": {"name": "r²SCAN+rVV10 by independent particles, moved to HSE06's gap, without excitons, local fields, phonons or spin–orbit coupling", "program": "dft", "known_error": "We have no test on magnets, and in our tests on 54 other crystals with direct gaps over 1.2 eV, it missed the refractive index measured below the gap by 3% on average."}, "notes": ["Spin–orbit coupling, which is left out, splits a partly filled f shell, and may change the gap and this spectrum markedly.", "The onsets share the error of HSE06's gap. In our tests on 44 magnetic insulators of 3d metals, HSE06 missed the measured gap, mostly an edge of absorption, by 0.7 eV on average, and was usually too wide.", "The remaining notes are on the crystal's structure and ground state.", "r²SCAN leaves the 4f electron of trivalent Ce at the Fermi level, which can make an insulator a metal. A partly filled 4f shell has several states in r²SCAN, and a calculation can end in one that is up to 0.1 eV per atom above the lowest.", "r²SCAN+rVV10 can choose the wrong magnetic order, or give one to a crystal that really has none."], "caution": "Some of these results are doubtful; see the notes after them.", "values": {"refractive_index_at_long_wavelengths": 2.36, "electronic_permittivity": 5.56, "refractive_index_at_589_nm": 2.51, "refractive_index_at_589_nm_by_polarisation": {"along a": 2.58, "along b": 2.38, "along c": 2.58}, "birefringence_at_long_wavelengths": 0.146, "birefringence_at_589_nm": 0.201, "abbe_number": null, "onset_of_direct_absorption_at_1_per_μm_eV": 2.45, "onset_above_band_gap_eV": 0.15, "onset_of_direct_absorption_at_10_per_μm_eV": 3.54, "direct_absorption_at_589_nm_per_μm": 0, "efficiency_of_an_ideal_solar_cell_0.5_μm_thick_by_direct_absorption_percent": 6.8}, "structure": {"cell": {"a": 4.538, "b": 15.238, "c": 12.098}, "sites": [["K", "4c", 0, 0.2508, 0.25], ["Ce", "4a", 0, 0, 0], ["Mn", "4c", 0, 0.5354, 0.25], ["Te", "4c", 0, 0.9297, 0.25], ["Te", "8f", 0, 0.3632, 0.5673]], "relaxed_in": "r²SCAN+rVV10", "starting_structure": "a calculated one from the Open Quantum Materials Database"}, "ground_state": {"method": "r²SCAN+rVV10", "program": "dft", "energy_above_hull_meV_per_atom": 11, "magnetic_order": "antiferromagnetic"}, "notes_on_the_results": {"notes": ["Every transition is moved up by 1.47 eV, which makes the least direct gap 2.45 eV, as in HSE06. The band gap in HSE06 is 2.31 eV, and without phonons nothing is absorbed between the two.", "The transition across r²SCAN+rVV10's least direct gap is forbidden or nearly so: its Kane energy 2|p|²/m is under 0.01 eV. The first transition at that point whose mean Kane energy is 1 eV or more lies 1.83 eV higher.", "Some polarisation reaches 1 per μm at 2.45 eV, but from 2.94 to 3.16 eV none does, and only at 3.32 eV do they all. By axis, it is first reached at 2.45 eV along a, 3.32 eV along b and 2.80 eV along c. In between, the strongest absorption falls back to 0.26 per μm, at 2.56 eV.", "Up to 9 eV, the mean ε₂, smoothed by 0.1 eV, has peaks of 7.3 at 4.5 eV, 6.3 at 5.4 eV, 7.8 at 6.7 eV and 7.4 at 8.2 eV.", "The mean index rises by 0.1218 from 656 to 486 nm, for an Abbe number of 12.4, which doesn't count, since the crystal absorbs at or near those wavelengths.", "Sunlight (AM1.5G) offers 8.9 mA/cm² above the band gap of 2.31 eV, of which a film 500 nm thick on a mirror, with no reflection at its front, absorbs 3.7 by direct transitions. With only the radiative loss of a perfect absorber with that gap, a film's efficiency would be 6.8%. That is as uncertain as the absorption near the edge.", "The shift exceeds the gap that it corrects, so the strength of the absorption near the edge is uncertain. Where that absorption is strong, the index is uncertain too, even at long wavelengths. In a magnet one shift for all transitions is crude, and those within an ion's own shell, which colour many such crystals, are missing. If p, d or f levels of Te form a band edge, spin–orbit coupling mixes them, which can brighten a weak or forbidden transition, though not one that parity forbids, and can shrink the spread between polarisations. r²SCAN+rVV10 misplaces the f levels of Ce, so the transitions from or to them are unreliable.", "A weaker band lies below the main absorption, and the onset at 1 per μm may be either's.", "The remaining notes are on the crystal's structure and ground state.", "Beside the open 4f shell of trivalent Ce, the gap in r²SCAN+rVV10 usually opens at the 4f levels, and one of this size was typically a third of HSE06's in our tests."]}, "run_times": {"this_property": ["HSE06 single point with band energies (24 atoms, 12 k-points, bands at 10 k-points, spin-polarised): 75 min on 32 vCPUs (Intel Xeon).", "r²SCAN+rVV10 single point with independent-particle optics, 2 runs (24 atoms, 48 k-points, spin-polarised): 14 min (1 k-point for the optics, 108 empty bands) and 2.6 h (210 empty bands, k·p interpolation between the k-points) on 16 vCPUs (Intel Xeon).", "Together these used 85 vCPU-hours."]}}